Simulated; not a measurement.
{"material": "amorphous SiO₂/largely crystalline HfO₂ with an oxide layer of Tb", "family": "dipole layers between amorphous silica and largely crystalline hafnia", "design": {"dopant": "Tb", "codopant": null, "share": 50}, "added_cations_1e14_per_cm2": {"Tb": 7.26}, "method": "Learned potentials made this structure. NEP89 quenched the two films, and PET-MAD relaxed them, and then, with every mass set to 25 u, melted the middle of the stack at 5000 K, held it at 3200 K for 4.5 ps, cooled it to 1400 K in 9 ps and then to 100 K, and relaxed it. r²SCAN in our DFT code at 500 eV (PAW, Γ point, dipole correction) then relaxed it for up to 12 steps, towards 0.12 eV/Å. Atoms tagged 0 stayed where the potentials put them, and those tagged 2 moved as one body. The undoped stacks' and crystalline oxides' values were calculated beforehand in our DFT code, with the same PAW files. A threshold shift is the vacuum step of a blank, which is the same stack with a layer of HfO₂, less this stack's. The learned potential is poor for open 4f shells, so it melted Y in place of Tb, and only the DFT relaxation tells the two apart. There Tb is trivalent, with its 4f electrons held in the core, so their levels are left out of the gap.", "check_against_measurements": "This method missed its check: for six elements, differences between mean shifts were 0.32 V off, where 0.25 was allowed and predicting no change gives 0.44. That supports a large change's direction, and not its size. The other quantities are unchecked. No measured shift was compared for Tb.", "limits": "There is no silicon channel, gate metal or fixed charge, and the layer was put at the interface by hand. The potentials have no explicit long-range electrostatics. PET-MAD's energies favour large dipoles more than r²SCAN's do, so it probably exaggerates differences between layers. The slab's free faces can set its gap. The melt's height is fixed by an assumed volume for each oxide, which the added thickness mostly repeats.", "note": "This is one small glass. Its step scatters from glass to glass by 0.6 to 1.2 V, depending on the layer, so only the mean of many is a prediction. A state's shares are as our DFT code divides it among the atoms, and another division would give other shares.", "caution": "Some of these results are doubtful; see the notes after them.", "zero_of_the_shifts": "The blank only adds HfO₂ to HfO₂, which should shift nothing, yet its vacuum step lies 0.26 ± 0.05 V from that of the stack with no layer, for an unknown cause. So the zero of these shifts is unsure by about that much, and those from the blank were mostly more negative than the measured ones.", "threshold_shift_of_all_cells_V": {"mean": -0.387, "standard_error": 0.08, "cells": 128, "mean_from_the_stack_with_no_layer": -0.123}, "r2SCAN": {"vacuum_step_hafnia_less_silica_eV": -1.462, "slab_gap_eV": 4.184, "highest_filled_state_shares": {"Si": 0.0, "O": 0.94, "Hf": 0.01, "Tb": 0.05}, "lowest_empty_state_shares": {"Si": 0.0, "O": 0.4, "Hf": 0.6, "Tb": 0.0}, "threshold_shift_V": -0.232, "largest_force_left_eV_per_angstrom": 0.394, "dopants": {"Tb": {"effective_coordination_number": 5.13, "oxygen_bond_angstrom": 2.261, "share_of_its_oxygens_on_Si": 0.3, "share_of_its_oxygens_on_Hf": 0.67}}, "Si_O_Si_bridges": 44, "oxygens_on_one_Si": 8, "O_O_bonds": 0}, "structure_from_the_learned_potentials": {"cell_angstrom": [10.5, 10.5, 29.0], "elements": "Si O O O O O Si O O O O O Si Si O Si O O O Si O O O Si O Si Si Si O O Si Si O Si Si Si O O O Si Si O Si O O Si O O O O O Si O Si O O O O Si O Si O Si O O O O O O O O O O O O O O O Hf Hf O O O O O Hf Hf Hf Hf O O O O O O O Hf O Hf Hf O Hf O Hf Hf O O O O O Hf O O O O O O Hf O O O Hf O O Hf Hf O Hf O O Hf O Hf Hf O Hf O O O O O O Hf Hf Tb O Tb Tb O Tb O O O Tb O Tb O O Tb O O O O Tb", "tags": "11011111001111111000010010000111011000100000100000101010101000101110011111122212122121211121221121222221222111211212211212111112221221221112221111111111111111111111", "positions_angstrom": [[10.167, 1.269, 11.718], [3.676, 8.983, 13.354], [5.498, 1.942, 7.751], [5.229, 9.76, 11.372], [3.8, 0.997, 12.5], [5.249, 7.225, 11.635], [2.538, 6.934, 9.37], [2.987, 3.312, 11.972], [8.62, 5.064, 6.651], [3.021, 6.167, 7.957], [6.791, 3.014, 13.859], [10.036, 5.456, 15.46], [5.044, 8.394, 10.548], [6.529, 3.656, 12.391], [6.363, 7.104, 14.21], [0.14, 9.047, 13.028], [5.721, 5.021, 12.779], [2.45, 4.68, 5.748], [6.457, 4.384, 7.98], [3.416, 8.642, 6.212], [3.221, 0.674, 7.391], [8.119, 5.801, 9.304], [1.993, 8.897, 7.008], [6.089, 3.212, 6.929], [1.058, 9.476, 14.321], [8.752, 9.887, 7.273], [2.376, 6.126, 6.442], [6.188, 8.374, 7.763], [5.011, 3.895, 5.925], [3.779, 1.702, 9.885], [4.635, 10.148, 12.857], [4.024, 2.188, 11.44], [9.232, 0.253, 5.974], [8.403, 5.53, 10.887], [0.915, 6.115, 11.74], [0.744, 7.982, 7.535], [3.233, 3.182, 7.744], [9.786, 8.64, 7.446], [1.102, 7.647, 9.063], [7.53, 5.58, 7.767], [8.826, 3.444, 6.552], [0.48, 1.343, 7.591], [0.002, 1.269, 6.032], [3.533, 9.895, 5.182], [2.145, 6.045, 10.664], [3.462, 3.5, 6.144], [7.404, 2.807, 6.081], [4.726, 8.61, 7.145], [8.807, 0.345, 8.592], [3.287, 2.171, 5.238], [7.739, 6.59, 11.981], [3.953, 1.818, 8.293], [0.591, 2.358, 12.495], [2.821, 0.724, 5.785], [0.874, 7.582, 12.546], [9.991, 2.781, 5.624], [5.552, 2.734, 11.484], [9.069, 2.975, 8.094], [6.25, 6.54, 12.676], [6.768, 6.92, 7.345], [9.789, 1.638, 8.651], [0.836, 6.633, 6.604], [1.714, 3.416, 13.005], [7.237, 9.408, 7.099], [3.638, 8.036, 9.81], [10.31, 1.742, 10.155], [1.254, 5.003, 12.849], [3.229, 7.18, 5.531], [1.272, 0.677, 5.27], [9.995, 5.747, 11.07], [7.809, 4.105, 11.441], [6.154, 8.458, 9.368], [3.89, 1.799, 16.392], [1.342, 3.356, 17.733], [9.081, 1.842, 20.062], [10.141, 5.317, 23.769], [2.084, 5.323, 23.808], [7.652, 3.575, 22.0], [2.731, 1.821, 18.214], [0.936, 0.067, 23.389], [1.315, 0.205, 17.888], [10.178, 3.566, 21.812], [2.085, 8.816, 23.808], [7.124, 5.523, 16.305], [4.886, 5.329, 23.75], [10.473, 0.184, 19.666], [3.516, 8.821, 22.274], [10.44, 3.548, 19.568], [5.484, 6.873, 16.131], [1.008, 8.686, 19.565], [4.887, 1.828, 23.752], [8.978, 6.97, 18.253], [10.178, 7.069, 21.812], [4.927, 7.073, 21.792], [1.128, 1.873, 19.804], [6.354, 1.763, 19.774], [8.769, 5.324, 22.296], [4.168, 5.446, 16.066], [8.768, 1.824, 22.296], [0.936, 7.069, 23.391], [7.654, 7.076, 22.001], [6.177, 0.077, 23.384], [4.886, 8.826, 23.748], [2.528, 8.883, 18.26], [0.938, 3.568, 23.391], [2.398, 0.069, 21.99], [4.926, 3.572, 21.796], [3.688, 7.18, 18.232], [9.042, 5.218, 20.15], [3.831, 5.294, 20.128], [6.178, 3.576, 23.383], [8.409, 8.731, 16.397], [9.042, 8.848, 20.127], [7.326, 5.326, 23.813], [3.81, 1.8, 20.054], [2.4, 3.572, 21.994], [10.141, 8.825, 23.768], [7.833, 8.799, 18.398], [9.09, 3.553, 18.002], [2.088, 1.818, 23.808], [6.522, 10.391, 18.057], [6.178, 7.076, 23.38], [6.543, 3.548, 18.039], [6.342, 5.398, 19.715], [5.098, 7.117, 19.707], [7.768, 5.262, 18.259], [1.842, 3.23, 14.586], [3.517, 1.821, 22.276], [7.328, 1.828, 23.818], [7.65, 0.078, 22.002], [5.229, 3.591, 19.722], [7.326, 8.828, 23.814], [3.516, 5.324, 22.276], [5.216, 10.482, 19.74], [2.398, 7.072, 21.989], [8.768, 8.827, 22.295], [0.973, 5.445, 19.381], [3.991, 3.546, 18.159], [3.878, 10.438, 18.166], [4.925, 0.074, 21.795], [10.146, 1.818, 23.765], [10.176, 0.065, 21.809], [10.276, 7.012, 19.766], [7.67, 1.751, 18.207], [2.508, 7.933, 14.696], [3.768, 8.849, 20.17], [0.09, 3.428, 15.837], [8.65, 6.952, 15.028], [6.822, 1.67, 16.284], [7.804, 1.091, 14.18], [8.686, 1.299, 12.294], [1.51, 8.212, 16.692], [9.22, 8.735, 13.723], [5.15, 0.074, 16.196], [6.34, 8.774, 19.982], [2.713, 5.243, 18.045], [9.621, 1.397, 15.472], [6.343, 7.316, 17.949], [5.39, 3.42, 16.065], [4.333, 8.504, 15.959], [5.769, 0.021, 13.993], [9.114, 0.104, 18.155], [0.216, 10.205, 11.892], [10.332, 9.97, 16.175]]}, "structure_after_r2SCAN": {"cell_angstrom": [10.5, 10.5, 29.0], "elements": "Si O O O O O Si O O O O O Si Si O Si O O O Si O O O Si O Si Si Si O O Si Si O Si Si Si O O O Si Si O Si O O Si O O O O O Si O Si O O O O Si O Si O Si O O O O O O O O O O O O O O O Hf Hf O O O O O Hf Hf Hf Hf O O O O O O O Hf O Hf Hf O Hf O Hf Hf O O O O O Hf O O O O O O Hf O O O Hf O O Hf Hf O Hf O O Hf O Hf Hf O Hf O O O O O O Hf Hf Tb O Tb Tb O Tb O O O Tb O Tb O O Tb O O O O Tb", "tags": "11011111001111111000010010000111011000100000100000101010101000101110011111122212122121211121221121222221222111211212211212111112221221221112221111111111111111111111", "positions_angstrom": [[10.311, 1.381, 11.66], [3.599, 8.728, 12.968], [5.498, 1.942, 7.751], [5.13, 9.724, 11.132], [3.742, 0.9, 12.446], [5.4, 7.067, 11.463], [2.526, 6.892, 9.332], [3.062, 3.29, 11.959], [8.62, 5.064, 6.651], [3.021, 6.167, 7.957], [6.797, 2.593, 13.592], [9.832, 4.774, 15.101], [5.063, 8.28, 10.459], [6.58, 3.352, 12.188], [6.295, 6.828, 14.026], [0.203, 9.039, 12.76], [5.785, 4.745, 12.557], [2.45, 4.68, 5.748], [6.457, 4.384, 7.98], [3.416, 8.642, 6.212], [3.221, 0.674, 7.391], [8.157, 5.766, 9.293], [1.993, 8.897, 7.008], [6.089, 3.212, 6.929], [1.196, 9.077, 14.052], [8.752, 9.887, 7.273], [2.376, 6.126, 6.442], [6.188, 8.374, 7.763], [5.011, 3.895, 5.925], [3.646, 1.635, 9.851], [4.514, 9.971, 12.617], [3.99, 2.085, 11.377], [9.232, 0.253, 5.974], [8.463, 5.278, 10.807], [0.91, 6.012, 11.564], [0.744, 7.982, 7.535], [3.233, 3.182, 7.744], [9.786, 8.64, 7.446], [1.097, 7.635, 9.067], [7.53, 5.58, 7.767], [8.826, 3.444, 6.552], [0.48, 1.343, 7.591], [0.002, 1.269, 6.032], [3.533, 9.895, 5.182], [2.145, 5.882, 10.526], [3.462, 3.5, 6.144], [7.404, 2.807, 6.081], [4.726, 8.61, 7.145], [8.807, 0.345, 8.592], [3.287, 2.171, 5.238], [7.872, 6.282, 12.015], [3.953, 1.818, 8.293], [0.611, 2.519, 12.583], [2.821, 0.724, 5.785], [0.681, 7.545, 12.103], [9.991, 2.781, 5.624], [5.544, 2.514, 11.271], [9.069, 2.975, 8.094], [6.287, 6.27, 12.512], [6.768, 6.92, 7.345], [9.789, 1.638, 8.651], [0.836, 6.633, 6.604], [1.846, 3.53, 13.017], [7.237, 9.408, 7.099], [3.634, 7.948, 9.797], [10.448, 1.843, 10.102], [1.485, 5.181, 12.856], [3.229, 7.18, 5.531], [1.272, 0.677, 5.27], [10.068, 5.328, 11.012], [7.831, 3.844, 11.23], [6.213, 8.392, 9.348], [3.954, 1.12, 15.908], [1.344, 2.574, 17.269], [9.208, 1.169, 19.554], [10.287, 4.601, 23.254], [2.23, 4.607, 23.293], [7.798, 2.859, 21.485], [2.825, 1.114, 17.73], [1.082, -0.648, 22.874], [1.437, -0.55, 17.375], [10.325, 2.851, 21.297], [2.231, 8.101, 23.294], [7.089, 4.964, 15.858], [5.032, 4.613, 23.235], [10.635, -0.562, 19.173], [3.663, 8.106, 21.759], [10.564, 2.826, 19.064], [5.384, 6.292, 15.864], [1.149, 7.942, 18.988], [5.033, 1.112, 23.237], [9.059, 6.29, 17.773], [10.324, 6.353, 21.297], [5.073, 6.358, 21.277], [1.253, 1.128, 19.332], [6.443, 1.098, 19.284], [8.915, 4.609, 21.781], [4.254, 4.777, 15.473], [8.915, 1.109, 21.781], [1.083, 6.354, 22.876], [7.8, 6.361, 21.486], [6.323, -0.639, 22.869], [5.032, 8.11, 23.233], [2.672, 8.128, 17.658], [1.084, 2.853, 22.876], [2.544, -0.647, 21.476], [5.072, 2.856, 21.281], [3.864, 6.372, 17.626], [9.186, 4.499, 19.634], [3.966, 4.612, 19.641], [6.325, 2.86, 22.868], [8.447, 8.082, 15.98], [9.202, 8.136, 19.652], [7.472, 4.611, 23.298], [3.923, 1.123, 19.546], [2.547, 2.856, 21.479], [10.288, 8.109, 23.253], [7.925, 8.116, 18.008], [9.164, 2.87, 17.496], [2.234, 1.102, 23.293], [6.634, 9.711, 17.615], [6.325, 6.361, 22.866], [6.614, 2.884, 17.544], [6.479, 4.714, 19.215], [5.18, 6.39, 19.224], [7.879, 4.569, 17.76], [2.03, 3.367, 14.59], [3.664, 1.106, 21.762], [7.475, 1.112, 23.303], [7.796, -0.638, 21.487], [5.271, 2.95, 19.194], [7.472, 8.112, 23.299], [3.663, 4.608, 21.761], [5.328, 9.793, 19.25], [2.544, 6.356, 21.474], [8.914, 8.111, 21.78], [1.092, 4.743, 18.765], [4.009, 2.902, 17.638], [3.964, 9.755, 17.709], [5.071, -0.641, 21.28], [10.292, 1.103, 23.25], [10.323, -0.651, 21.294], [10.421, 6.284, 19.238], [7.769, 1.084, 17.757], [2.508, 7.361, 14.184], [3.869, 8.087, 19.612], [0.005, 2.784, 15.427], [8.564, 6.345, 14.659], [6.94, 0.998, 15.845], [7.895, 0.445, 13.786], [8.797, 1.332, 12.093], [1.556, 7.318, 16.204], [9.232, 8.912, 13.424], [5.242, -0.577, 15.8], [6.456, 8.1, 19.567], [2.661, 4.502, 17.164], [9.654, 0.789, 15.119], [6.423, 6.711, 17.541], [5.509, 2.796, 15.548], [4.186, 7.926, 15.589], [5.756, -0.358, 13.649], [9.205, -0.591, 17.739], [0.448, 10.349, 11.819], [10.308, 9.343, 15.775]]}, "notes_on_the_results": {"known_limit": "Where our DFT code holds a lanthanide's 4f shell in the core, it uses pslibrary's PAW files with an added f projector. That projector was set by agreement with VASP, so a repeat in VASP isn't wholly independent. "}, "run_times": ["melt and quench of 2 cells with the learned potential PET-MAD, 64 runs (164 atoms): 2,140 to 5,360 s each on 4 vCPUs (AMD EPYC, Intel Xeon).", "r²SCAN relaxation in our DFT code, 128 runs (164 atoms): 125 to 1,209 s each on 16 vCPUs (AMD EPYC, Intel Xeon).", "HSE06 single point in our DFT code, 4 runs (164 atoms): 485 to 1,834 s each on 16 vCPUs (AMD EPYC, Intel Xeon)."]}